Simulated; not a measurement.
{"formula": "TlI", "space_group": "Pm-3m", "property": "a first look at the phonon spectrum and its stability", "method": {"name": "harmonic phonons in a learned potential, starting from the crystal as relaxed in r²SCAN+rVV10", "program": "the learned potential PET-OMat", "settings": {"potential": "PET-OMat"}, "run_in": "PET-OMat", "by_quantity": ["highest phonon at Γ without LO–TO splitting: PET-OMat, harmonic, on a structure that the potential relaxed and DFT didn't; too near zero to be told from an imaginary frequency"], "in_general": "The potential, and not DFT, relaxes the crystal. Force constants come from moving each atom in a supercell. A potential has no electric fields or spins, so the LO–TO splitting is missing. In PET-MAD, 14 of 217 non-magnetic crystals known at room temperature have imaginary modes, and nine in ten of the stable ones' entropies lie within 8% of measured ones (CRC Handbook; Robie and Hemingway, 1995). The potential gives the forces, and no DFT is run. Our own scripts relax the crystal, and find the force constants and frequencies at the calculated wavevectors. phonopy interpolates, and the scripts sum over its modes."}, "notes": ["Dispersion: every mode's frequency in cm⁻¹ along three lines from Γ, in the reciprocal axes of the conventional cell, up to the wave that doubles the primitive cell. A point with * is interpolated."], "caution": "Some of these results are doubtful; see the notes after them.", "structure": {"cell": {"a": 4.186}, "sites": [["Tl", "1a", 0, 0, 0], ["I", "1b", 0.5, 0.5, 0.5]], "relaxed_in": "r²SCAN+rVV10", "starting_structure": "a calculated one from the Materials Project"}, "values": {"has_no_imaginary_phonon_by_a_learned_potential": false, "lowest_optical_phonon_at_Γ_(negative_if_imaginary)_by_a_learned_potential_in_cm⁻¹": 5, "highest_phonon_at_Γ_without_the_LO_shift_by_a_learned_potential_in_cm⁻¹": 5, "lowest_phonon_among_the_waves_that_double_the_cell_(negative_if_imaginary)_by_a_learned_potential_in_cm⁻¹": -8, "most_imaginary_phonon_(negative_or_0_if_there_is_none)_by_a_learned_potential_in_cm⁻¹": -8, "top_of_the_phonon_spectrum_by_a_learned_potential_in_cm⁻¹": 78, "mean_phonon_frequency_by_a_learned_potential_in_cm⁻¹": null, "ratio_of_the_lowest_phonon_gap's_upper_edge_to_its_lower_(1_if_there_is_no_gap)_by_a_learned_potential": null, "zero-point_energy_by_a_learned_potential_in_meV_per_atom": null, "vibrational_entropy_at_298_K_by_a_learned_potential_in_J/(K·mol_of_atoms)": null, "harmonic_heat_capacity_at_298_K_by_a_learned_potential_in_J/(K·mol_of_atoms)": null}, "notes_on_the_results": {"notes": ["Harmonic phonons in the learned potential PET-OMat, which learned PBE, from moving each atom in a supercell at least 24 Å across. The potential itself relaxed the crystal, to 39.36 Å³ per atom, and every value here is for that structure, which DFT didn't relax. The potential has no electric fields, so a polar insulator's LO–TO splitting is missing, and the top of its spectrum may be too low.", "Stability: there are imaginary modes at 1 of the 14 wavevectors that were calculated. The lowest mode is 8i cm⁻¹ at M. It has 100% of its kinetic energy on Tl. Tl moves furthest. So in this potential the crystal would distort at 0 K. A potential can invent such a mode, and only DFT can settle it.", "At Γ the optical modes are at 5 (×3) cm⁻¹. The whole spectrum's top is 78 cm⁻¹.", "On the zone's boundary, where a wave doubles the cell, the lowest mode at each point is 8i cm⁻¹ at M, 9 cm⁻¹ at X and 30 cm⁻¹ at R.", "The following don't count as values, since they need every mode to be real. With every imaginary mode, which is 1.1% of all, taken as a real one of the same size, the sums over the zone give a mean frequency of 34 cm⁻¹, a zero-point energy of 6.3 meV per atom, and at 298 K an entropy of 74.9 and a heat capacity of 24.9 J/(K·mol of atoms).", "Along (ζ, 0, 0), ζ = 0: 0 (×3), 5 (×3); ζ = 1/8*: 5 (×2), 16 (×2), 20, 51; ζ = 1/4: 6 (×2), 21 (×2), 37, 76; ζ = 3/8*: 5 (×2), 25 (×2), 49, 77; ζ = 1/2: 9 (×2), 29 (×2), 54, 74.", "Along (ζ, ζ, 0), ζ = 0: as above; ζ = 1/8*: 7, 12, 20, 23, 23, 63; ζ = 1/4: 4, 19, 20, 38, 39, 65; ζ = 3/8*: 7i, 13, 25, 34, 48, 57; ζ = 1/2: 8i, 7i, 27 (×2), 50 (×2).", "Along (ζ, ζ, ζ), ζ = 0: as above; ζ = 1/8: 11 (×2), 25, 25 (×2), 69; ζ = 1/4: 21 (×2), 31, 46 (×2), 57; ζ = 3/8: 28 (×2), 28, 54, 58 (×2); ζ = 1/2: 30 (×3), 63 (×3)."], "on_the_method": {"caveats": ["Stability: there are imaginary modes at 1 of the 14 wavevectors that were calculated.", "The following don't count as values, since they need every mode to be real. With every imaginary mode, which is 1.1% of all, taken as a real one of the same size, the sums over the zone give a mean frequency of 34 cm⁻¹, a zero-point energy of 6.3 meV per atom, and at 298 K an entropy of 74.9 and a heat capacity of 24.9 J/(K·mol of atoms)."]}}, "run_times": {"this_calculation": ["The learned potential PET-OMat, relaxation, and finite-displacement phonons in a supercell (256 atoms, 12 displacements): 14 s on 4 vCPUs (AMD EPYC).", "phonopy, phonon spectrum and thermal properties from given force constants (2 atoms): 1 s on 4 vCPUs (Intel Xeon).", "phonopy, phonon dispersion from given force constants (2 atoms): 1 s on 4 vCPUs (Intel Xeon).", "Together these used 64 vCPU-seconds."]}}